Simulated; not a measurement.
{"formula": "Ti5Zn4Ga", "space_group": "P4/mmm", "property": "a calculation that gave no result", "of": {"calculation": "magnetocrystalline anisotropy", "settings": {"functional": "r2SCAN", "self-consistent": false}}, "method": {"name": "magnetocrystalline anisotropy, for the crystal as relaxed in r²SCAN", "program": "dft"}, "notes": ["The remaining notes are on the crystal's structure and ground state.", "r²SCAN can give a metal moments that are too large, or that the real one lacks, and can choose the wrong order."], "caution": "The crystal's structure or ground state is in some doubt; see the notes after the results.", "structure": {"cell": {"a": 2.807, "c": 19.54}, "sites": [["Ti", "1a", 0, 0, 0], ["Ti", "2g", 0, 0, 0.1992], ["Ti", "2g", 0, 0, 0.398], ["Zn", "2h", 0.5, 0.5, 0.0995], ["Zn", "2h", 0.5, 0.5, 0.2986], ["Ga", "1d", 0.5, 0.5, 0.5]], "relaxed_in": "r²SCAN", "starting_structure": "a calculated one from the Alexandria database"}, "ground_state": {"method": "r²SCAN", "program": "dft", "energy_above_hull_meV_per_atom": 20, "magnetic_order": "ferrimagnetic", "kind_of_order_is_decided_in_this_method": false}, "notes_on_the_results": {"notes": ["The anisotropy is not settled, since the spins' response to spin–orbit coupling could not be solved.", "The remaining notes are on the crystal's structure and ground state.", "The magnetic order is undecided, since the lowest states are too close to rank with confidence."]}, "run_times": {"this_calculation": ["r²SCAN single point with force-theorem magnetic anisotropy, stopped by an error (10 atoms, 242 k-points, spin-polarised): 51 s on 16 vCPUs (AMD EPYC)."]}}